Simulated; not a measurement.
{"film": "Ni", "face": "Ni(111)", "precursor": "Ni(CH2CHCH2)Cp", "co_reactants": ["N2H4"], "abbreviations": {"CpH": "cyclopentadiene, C5H6", "Cp": "cyclopentadienyl, C5H5"}, "about": "A calculated cycle of thermal atomic layer deposition (ALD), in growth on one face of the film itself, so it says nothing of nucleation on another material. Its values are calculated, and use a measurement only where they say so. The precursor and the process may never have been tried, and volatility wasn't calculated. * marks an adsorbed species, (g) a gas and (s) a solid. Formulas show which atoms are joined, and no multiple bonds.", "caveat": "In rev-vdW-DF2's tests of this slab with Cl, CO and an adatom, a finer k-mesh than the energies' moved an energy of adsorption by up to 0.01 eV (0.8%), a wider cell (where the site was the same) by 0.007 eV (0.4%), and more held layers by 0.01 eV (0.6%), where the percentages are of those energies' mean size. r²SCAN+rVV10 makes the clean slab a stronger magnet than rev-vdW-DF2 does (0.81 μB an atom against 0.65), and can stand apart on it: counted from CH₄ and H₂, it puts a C atom 0.48 eV higher, against at most 0.13 on the pure metals without spin.", "series": ["Thermal ALD on Ni(111) with N2H4, in which the metal's precursor changes", "Thermal ALD on Ni(111) from Ni(CH2CHCH2)Cp, in which the co-reactant changes", "Thermal ALD from Ni(CH2CHCH2)Cp and N2H4, in which the film or its face changes"], "conditions": "Ni(CH2CHCH2)Cp at 10 Pa for 2 s, then N2H4 at 100 Pa for 10 s, each followed by 5 s in vacuum.", "method": {"slab": "The slab was cut from the crystal at rev-vdW-DF2's lattice (a = 3.497 Å), and is 6.1 Å thick, with its lowest 50% of atoms held. It's a magnet in rev-vdW-DF2, with up to 0.7 μB on an atom, and the learned potentials that proposed its structures take no spin.", "dft": "Plane-wave PAW DFT in our DFT code. Each adsorbed fragment and each step was calculated alone on a slab about 11 to 14 Å wide. Learned potentials proposed poses and paths, and rev-vdW-DF2 gave the structures and the adsorbates' harmonic vibrations. r²SCAN+rVV10, optB88-vdW and RPBE are single points on those. optB88-vdW is close kin to rev-vdW-DF2, so their agreement shows little. RPBE has no dispersion, and can leave a molecule unbound on those structures, which acts as a false barrier to its landing, so its kinetics means little for bulky precursors.", "network": "The steps were listed by rule: the loss of each ligand, the scissions of small fragments, chosen transfers of H and of ligands, and the ways to volatile products. A step outside that list may be faster. A metal complex or silane that any of our cycles doses is taken only in the pose in which it lands, even where a step makes it on the face. Some have a form that is lower by 0.2 to about 2 eV, so such a step can be far too slow. A larger ligand breaks down only by the one or two routes that a rough search with the learned potential PET-MAD found easiest, and takes H in one order. That choice matters: for one Ru precursor, adding other cycles' carbon fragments cut the growth 7 to 600 times, and the precursor's own deposition thousands of times.", "rates": "Harmonic transition-state theory, on the adsorbates' own modes less a saddle's lowest, with those under 50 cm⁻¹ raised to that, and ideal gases with their full entropy. There's no tunnelling, and equivalent paths count once. Diffusion and a molecule's landing in its adsorbed state are assumed to have no barrier. An atom joins or leaves a solid, with no barrier, as a bare adatom. On a flat face a lone one usually lies well above the solid, so the last ligand may leave more easily at a real step or island. A metal atom can also do so with one of the face's O, as at a kink, and in a further run with one halogen. Either can give etching, which may or may not be real. Where DFT's layers of a compound film's own elements, or of Al or Zn, gather into islands, atoms also pass straight between those and the solids, which can speed etching as well as growth, though a step's values are a lone adatom's. Other atoms first have to leave theirs.", "simulation": "Our own mean-field rate equations, with 15 sites a nm² and nothing fitted to measurements, ran from the clean face for up to 100 cycles. Residues can go on building up for thousands, so even a growth that isn't marked as still changing may later fall, or stop. By-products never return, one with a metal, Si or B but no C or H leaves no faster than its vapour pressure in that functional allows (where it isn't also a reactant, and the calculated solids and 100 Pa of O2 can make it up; RPBE's is often many powers of ten above the others', and can give false etching), and the face keeps its structure. In a cycle, residues stay on top and block the face, and a solid that their chemical potentials favour is only noted. The precursor was also run by itself, on the steps that all its cycles on this face share, and once more with its metal's carbides, nitrides, oxides and phosphides free to grow and one atomic layer of the film within reach. Any carbon of its own can also become graphite, with no barrier, in a third such run, and in no other. In those three its own O, and its N except on a nitride, are crowded as its other fragments are. No other solid has a surface of its own, so the model can miss the growth of an oxide that ends a real window. The cycles ended sooner only where they repeated exactly, or were very slow to integrate. Any others are marked as still changing if their deposit varied by over 5% plus 0.005 atoms a nm² in the last 30, unless they swing. A swing's mean can depend on the time steps. Bare foreign adatoms that are under 1e-20 a site name no solid, unless the face also holds islands of them, or bare carbon chains.", "crowding": "A fragment's binding weakens as in DFT's layers of it, or of one with the same two or more atoms other than H, and steeply beyond the densest, which a small cell can make too sharp for a large ligand. Any other, and NH3, is raised by the layer's spreading pressure times its van der Waals footprint, and if it's volatile by at most its binding. Any attraction in DFT's layers is left out, unless single atoms gather into islands. A gas with a calculated vapour pressure counts as volatile above 1e-4 Pa, a sharp switch that can itself start or stop the growth. Only this cycle's own layers lend their curves, so another cycle on this face may crowd the same fragment differently. A molecule that may lie on top of the layer takes almost no room, so one that evaporates slowly can pile up past a layer. A metal complex's saddle is raised as its reactants are, and any other by the mean of its two sides. There are no hydrogen bonds between unlike species, so NH3 and H2O are hindered too much. In 5678 of our rev-vdW-DF2 calculations of a fragment or a saddle in a layer of another, made after this rule was chosen, the mean rise was 0.52 eV, and 0.80 eV by this rule, whose mean error was 0.50 eV (77% of the rises' mean size). 40% of those layers were of O, CO, Cl or F, and 75% on pure metals. A full layer can jam, since a step's products need their whole size in it, which can give a false lack of growth. Growth can be very sensitive to those sizes: making one residue 7% smaller cut one cycle's a hundredfold, and giving fragments that differ only in H their own sizes, in place of one, moved some onsets by over 200 K, in several functionals alike. The model also assumes that H crowds only H, that bare metal atoms crowd only each other, that a co-reactant's own O, N, halogen, Si, B, Al or Zn species crowd only each other (but for O beside a halide or oxide precursor), and that all the rest crowd each other. In DFT's layers those groups do crowd each other. The assumption stands in for a real layer's defects and for reactions on top of it, so the groups' amounts can add up to more than a real face holds. One further run has a single group. Where a layer was calculated in two cells, and its lone fragment binds more strongly in the wider one than in the narrower, that gain is left out, as is any smaller repulsion."}, "checks_against_measurements": ["This model missed our pass mark against published processes (70% of each outcome right, and temperatures within 50 K, better than guessing their median and 75% in order). So did an earlier version, whose cases guided its changes. It ran at its own doses, on flat faces, and is fitted to no case, but wasn't built blind to any. Growth counted, self-limited or not, at any temperature that the paper tried, unless one foreign solid stayed favoured. The figures are rev-vdW-DF2's. Its new cases are too few for a pass. Of 6 processes that grew the metal, it grew it in 3, but all of those are just old cases with one more dose. In 6 that grew an oxide or a nitride, it grew no metal, but nothing else either. For 7 precursors, its temperatures of decomposition were a mean 219 K from the published ones (42% of the absolute temperature; +162 K with its sign), or 120 K (23%; +40 K) if their carbon can become graphite, against 85 K for guessing their median. Many of the published ones are only upper bounds, and one is disputed. On the old cases, which are no test of the changes, it grew the metal in 19 of the 24 that did (RPBE in 4, and rev-vdW-DF2 in 2 if every adsorbate crowds every other), and wrongly in 3 of the 11 that didn't. It was off by 78 K (16%; +58 K) in 18 lowest reported temperatures of growth, against 47 K for guessing, and by 267 K (50%; +255 K) in 8 of decomposition, or 126 K (24%; +37 K) with graphite, against 86 K. Temperatures outside 50 to 650 °C count as those ends, and without graphite 9 of the 15 precursors didn't decompose below 650 °C. Most of the processes that grew the metal burn the ligands of Ru, Rh or Ir, and none confirms the model's growth from a chloride, or of a silicide or an aluminide.", "The model also missed our pass mark on published processes for Co, Cu, Ni, Pt, W and four nitrides, with no silicide or aluminide among them. They were listed beforehand, but the model was then changed after runs on closely related cycles, and a few weren't calculated. In rev-vdW-DF2 it grew the metal in 13 of 15 that did (7 if every adsorbate crowds every other, and 4 in RPBE), though two of those were only a Cu precursor's own decomposition. The count stayed at 13 until more of nitrogen's steps were added, which made it 14, but that came after these results had been seen, so the gain is no test. It grew the metal in just 2 of 12 more that had been set aside as poorer tests. It grew a conducting nitride in 2 of 10 that did, and only from 450 °C. Of 28 that gave an oxide, another nitride or nothing, it wrongly grew the conductor in 11 (4 with that crowding), and nothing in 14. With O₂ or O₃ as the only co-reactant, all 12 processes of Co, Cu, Ni and W really gave oxides, but it gave the metal in 7. It was off by a mean 122 K (23% of the absolute temperature; +89 K with its sign) in 11 lowest reported temperatures of growth, most of all on the nitrides, against 79 K for guessing their median. In 11 temperatures of decomposition, many only bounds and none on Cu or Ni, it was off by 264 K (51%; +264 K), or 135 K (26%; +84 K) with graphite, against 66 K. Those figures count as 650 °C the 2 that didn't grow below that, and the 7 that didn't decompose (1 with graphite).", "Against the tabulated enthalpies of 26 whole reactions of 12 precursors (halides, carbonyls and RuO₄), for each molecule of precursor, the mean absolute error was 1.57 eV (47% of the mean size) in rev-vdW-DF2, 1.59 (47%) in r²SCAN+rVV10, 1.94 (57%) in optB88-vdW and 1.76 (52%) in RPBE. Every one was too far uphill in every method, so the methods' spread doesn't show this error. VASP repeated three of them in all but RPBE, and was a further 0.05 to 0.36 eV uphill (2% to 13% of the error). In rev-vdW-DF2, 93 differences between them of over 0.3 eV (5.1 on average) were 15% off, and 95% had the right sign. So rev-vdW-DF2 missed our pass mark (0.5 eV and 15%). For 3 that burn two precursors' ligands, the mean absolute error was 5.53 eV (8.9% of the mean size) in rev-vdW-DF2, 4.46 (7.1%) in r²SCAN+rVV10, 5.67 (9.1%) in optB88-vdW and 4.88 (7.8%) in RPBE. So rev-vdW-DF2 missed our pass mark (the same).", "Against 15 barriers of small molecules on Ru, Rh, Ir and NiAl, derived from measurements (three are those of functionals that match molecular beams, one of them RPBE), the mean absolute error was 0.41 eV (46% of the mean size) in rev-vdW-DF2, 0.50 (55%) in r²SCAN+rVV10, 0.35 (39%) in optB88-vdW and 0.16 (18%) in RPBE. On average rev-vdW-DF2 put the 7 from the gas 0.56 eV (77%) too low, the 5 splittings on the surface 0.29 eV (31%) too low and the 3 recombinations 0.28 eV (22%) too high. In rev-vdW-DF2, 29 differences between them of over 0.2 eV (0.87 on average) were 58% off, and 86% had the right sign. So rev-vdW-DF2 missed our pass mark (0.2 eV and 25%, with differences under 50% off and 85% right in sign). RPBE met it. Trends between faces are barely tested. No measured case had a halogen, a precursor or a large ligand, or was on Mo or a silicide.", "Against 9 binding energies of H, O and small molecules on Ru, Rh and Ir, derived from measurements, the mean absolute error was 0.33 eV (29% of the mean size) in rev-vdW-DF2, 0.49 (43%) in r²SCAN+rVV10, 0.33 (29%) in optB88-vdW and 0.29 (25%) in RPBE. In rev-vdW-DF2, all of them were too strong. RPBE's error is mostly that of NH₃ and two alkanes, which it binds too weakly or not at all. In rev-vdW-DF2, 7 differences between them of over 0.2 eV (0.61 on average) were 25% off, and 100% had the right sign. So rev-vdW-DF2 missed our pass mark (0.2 eV and 25%, with differences under 50% off and 85% right in sign). Trends between faces are barely tested. No measured case had a halogen, a precursor or a large ligand, or was on Mo or a compound."], "this_network": {"fragments": 74, "steps": {"with a saddle": 100, "with no saddle on their lowest proposed path": 1, "with an estimated top": 3}, "layers": 14}, "how_steps_are_given": "Each functional's list is the reaction energy and the barrier (electronic, in eV), and log10 of the rate constant per second at 200, 300 and 400 °C. All are for the bare face, and count from reactants that lie apart, so crowding changes them. A rate is the constant times each reactant's coverage, and a landing's is for one site at its dose's pressure. The bonds and the prefactor are rev-vdW-DF2's, and the prefactor goes with the electronic barrier at 300 °C. The lists of fastest steps rank only scissions, chosen transfers and desorption, and not additions or most other reverse steps, which may be faster.", "cycle": {"simulation": "rev-vdW-DF2's at 350 °C", "outcome": "self-limited growth", "its last cycle's balance for each Ni atom, to two figures, without traces but with side reactions, which an endless supply of gas can make huge": "Ni(CH2CHCH2)Cp(g) + 1200 N2H4(g) → Ni(s) + 1.3 NHNH(g) + 8 HCN(g) + 2400 H2(g) + 1200 N2(g)", "route": "One closed route along that cycle's net flows, for one unit of Ni. Others run beside it, so its net reaction needn't be the balance.", "net": {"reaction": "Ni(CH2CHCH2)Cp(g) + 4 N2H4(g) → Ni(s) + 8 HCN(g) + 9 H2(g)", "electronic energy, and free energy at 200, 300 and 400 °C with each gas at 1 bar, in eV": {"rev-vdW-DF2": [8.29, -2.09, -3.75, -5.44], "r²SCAN+rVV10": [9.58, -0.8, -2.46, -4.15], "optB88-vdW": [7.44, -2.94, -4.6, -6.28], "RPBE": [6.92, -3.46, -5.12, -6.8]}, "agreement": "The functionals agree on the sign at 300 °C, where they differ by up to 2.66 eV, or 67% of its mean size.", "by_other_methods": {"about": "Enthalpy at 298 K, partly from measurement. The gases and the solid's free atoms are in each method, in Gaussians, with rev-vdW-DF2's vibrations. The atoms condense by their elements' measured enthalpies of sublimation (CRC Handbook, 2000), and a compound forms from its elements in rev-vdW-DF2. It has no spin–orbit coupling, whose lowering of a heavy atom would put deposition further downhill. No rate or simulation uses it. Against the tabulated enthalpies of 12 reductions of gaseous halides and oxides by H₂, the mean absolute error was 0.46 eV (20% of the mean size) in ωB97M-V, 0.55 (23%) in ωB97M(2) and 0.35 (15%) in CCSD(T). So ωB97M-V missed our pass mark (0.5 eV and 15%). On the 26 reactions by which the slabs' methods were checked, the mean absolute error was 0.72 eV (21% of the mean size) in ωB97M-V, 0.85 (25%) in ωB97M(2) and 0.32 (9.4%) in CCSD(T). On the 3 that burn ligands, the mean absolute error was 1.68 eV (2.7% of the mean size) in ωB97M-V, 1.68 (2.7%) in ωB97M(2) and 0.32 (2.1%) in CCSD(T) (on the 1 that gave a value). No scored case had Rh or Ir. The double hybrid ωB97M(2) can break down on Ni and Co complexes: it gives 4.0 eV for Ni(CO)4 → Ni + 4 CO, over twice CCSD(T)'s 1.9. No scored case had Co.", "enthalpy_at_25_°C_eV": {"CCSD(T)": 4.76, "ωB97M-V": 4.98, "ωB97M(2)": 6.12}}}, "doses": [{"dose": "Ni(CH2CHCH2)Cp", "sum": "Ni(CH2CHCH2)Cp(g) → Ni(s) + 2 CCHCHC* + 3 H2(g)", "steps": [{"step": "Ni(CH2CHCH2)Cp(g) → Ni(CH2CHCH2)(Cp)*", "rev-vdW-DF2": [-1.08, 0.0, 3.8, 3.8, 3.7], "r²SCAN+rVV10": [-1.18, 0.0, 3.8, 3.8, 3.7], "optB88-vdW": [-1.03, 0.0, 3.8, 3.8, 3.7], "RPBE": [0.55, 0.55, -6.0, -4.9, -4.1]}, {"step": "Ni(CH2CHCH2)(Cp)* → Ni(cyclo[CCHCHCHCH])(CH2CHCH2)* + H*", "rev-vdW-DF2": [-1.73, 0.55, 8.1, 9.0, 9.6], "r²SCAN+rVV10": [-1.84, 0.5, 8.6, 9.3, 9.9], "optB88-vdW": [-1.71, 0.53, 8.3, 9.1, 9.7], "RPBE": [-1.18, 0.42, 9.5, 10.1, 10.6], "bonds_at_the_saddle": "C–H 1.65 Å", "log10_prefactor": 13.8}, {"step": "Ni(cyclo[CCHCHCHCH])(CH2CHCH2)* → Ni(CH2CHCH2)* + cyclo[CCHCHCHCH]*", "note": "Its lowest proposed path only rose, with no saddle, so the barrier is a lower bound for that path.", "rev-vdW-DF2": [0.91, 0.91, 4.4, 6.0, 7.1], "r²SCAN+rVV10": [1.04, 1.04, 3.0, 5.0, 6.4], "optB88-vdW": [0.88, 0.88, 4.7, 6.4, 7.4], "RPBE": [0.62, 0.69, 6.1, 7.3, 8.2], "log10_prefactor": 14.0}, {"step": "cyclo[CCHCHCHCH]* → CHCHCHCHC*", "rev-vdW-DF2": [-0.25, 0.58, 7.0, 8.0, 8.7], "r²SCAN+rVV10": [-0.37, 0.61, 6.7, 7.7, 8.5], "optB88-vdW": [-0.23, 0.65, 6.2, 7.4, 8.2], "RPBE": [-0.17, 0.7, 5.7, 6.9, 7.8], "bonds_at_the_saddle": "C–C 1.92 Å", "log10_prefactor": 13.1}, {"step": "CHCHCHCHC* → CHCCHCHC* + H*", "rev-vdW-DF2": [-0.28, 0.75, 6.7, 7.9, 8.8], "r²SCAN+rVV10": [-0.09, 0.98, 4.2, 5.9, 7.0], "optB88-vdW": [-0.24, 0.76, 6.6, 7.8, 8.6], "RPBE": [-0.29, 0.72, 7.0, 8.2, 9.0], "bonds_at_the_saddle": "C–H 1.52 Å", "log10_prefactor": 14.5}, {"step": "CHCCHCHC* → CCHCHC* + CH*", "rev-vdW-DF2": [0.39, 1.11, 1.4, 3.4, 4.8], "r²SCAN+rVV10": [0.41, 1.06, 1.9, 3.8, 5.2], "optB88-vdW": [0.43, 1.18, 0.7, 2.8, 4.3], "RPBE": [0.55, 1.32, -0.8, 1.6, 3.3], "bonds_at_the_saddle": "C–C 1.93 Å", "log10_prefactor": 13.2}, {"step": "Ni(CH2CHCH2)* → Ni* + CH2CHCH2*", "rev-vdW-DF2": [0.11, 0.42, 7.8, 8.5, 9.0], "r²SCAN+rVV10": [-0.05, 0.32, 8.9, 9.4, 9.8], "optB88-vdW": [0.26, 0.46, 7.4, 8.1, 8.7], "RPBE": [0.72, 0.9, 2.7, 4.3, 5.4], "bonds_at_the_saddle": "Ni–C 2.65 Å", "log10_prefactor": 12.2}, {"step": "CH2CHCH2* → CH2CHCH* + H*", "rev-vdW-DF2": [0.0, 0.55, 8.3, 9.1, 9.7], "r²SCAN+rVV10": [0.01, 0.59, 7.9, 8.8, 9.4], "optB88-vdW": [0.04, 0.6, 7.8, 8.7, 9.4], "RPBE": [0.07, 0.62, 7.5, 8.5, 9.2], "bonds_at_the_saddle": "C–H 1.75 Å", "log10_prefactor": 14.0}, {"step": "CH2CHCH* → CHCHCH* + H*", "rev-vdW-DF2": [-0.13, 0.45, 9.5, 10.1, 10.6], "r²SCAN+rVV10": [-0.06, 0.5, 8.9, 9.7, 10.3], "optB88-vdW": [-0.11, 0.49, 9.0, 9.8, 10.3], "RPBE": [-0.05, 0.51, 8.8, 9.6, 10.2], "bonds_at_the_saddle": "C–H 1.70 Å", "log10_prefactor": 14.1}, {"step": "CHCHCH* → C2H2* + CH*", "rev-vdW-DF2": [-0.28, 0.75, 5.2, 6.6, 7.6], "r²SCAN+rVV10": [-0.17, 0.81, 4.7, 6.1, 7.1], "optB88-vdW": [-0.23, 0.83, 4.5, 6.0, 7.0], "RPBE": [-0.25, 0.81, 4.7, 6.1, 7.2], "bonds_at_the_saddle": "C–C 1.98 Å", "log10_prefactor": 13.2}, {"step": "2 CH* → C2H2*", "rev-vdW-DF2": [-0.32, 0.75, 5.0, 6.5, 7.4], "r²SCAN+rVV10": [-0.52, 0.66, 6.0, 7.3, 8.1], "optB88-vdW": [-0.28, 0.78, 4.6, 6.1, 7.2], "RPBE": [-0.31, 0.78, 4.7, 6.2, 7.2], "bonds_at_the_saddle": "C–C 1.90 Å", "log10_prefactor": 13.0}, {"step": "C2H2* → CHC* + H*", "times": "2", "rev-vdW-DF2": [0.31, 1.13, 2.9, 4.8, 6.1], "r²SCAN+rVV10": [0.29, 1.13, 2.9, 4.8, 6.2], "optB88-vdW": [0.34, 1.17, 2.4, 4.4, 5.8], "RPBE": [0.39, 1.24, 1.7, 3.9, 5.3], "bonds_at_the_saddle": "C–H 1.77 Å", "log10_prefactor": 14.7}, {"step": "2 CHC* → CCHCHC*", "rev-vdW-DF2": [-0.29, 1.1, 1.1, 3.2, 4.6], "r²SCAN+rVV10": [-0.21, 1.11, 1.0, 3.1, 4.5], "optB88-vdW": [-0.34, 1.11, 1.0, 3.1, 4.6], "RPBE": [-0.37, 1.12, 0.9, 3.0, 4.5], "bonds_at_the_saddle": "C–C 1.98 Å", "log10_prefactor": 12.8}, {"step": "2 H* → H2*, with no saddle by assumption", "times": "3", "note": "Many starts of H2* fell apart as they relaxed on the learned potential PET-MAD, so the simulation lets it split and rejoin with no saddle, beside any path that has one. DFT didn't test that.", "reaction_energy_eV": {"rev-vdW-DF2": 0.82, "r²SCAN+rVV10": 0.85, "optB88-vdW": 0.79, "RPBE": 0.76}}, {"step": "H2* → H2(g)", "times": "3", "rev-vdW-DF2": [0.26, 0.26, 11.8, 12.2, 12.4], "r²SCAN+rVV10": [0.35, 0.35, 10.9, 11.4, 11.7], "optB88-vdW": [0.2, 0.2, 12.5, 12.7, 12.9], "RPBE": [0.0, 0.0, 13.0, 13.1, 13.1], "log10_prefactor": 14.4}, {"step": "Ni* → Ni(s)", "reaction_energy_eV": {"rev-vdW-DF2": -1.17, "r²SCAN+rVV10": -1.26, "optB88-vdW": -1.11, "RPBE": -1.05}}]}, {"dose": "N2H4", "sum": "2 CCHCHC* + 4 N2H4(g) → 8 HCN(g) + 6 H2(g)", "steps": [{"step": "CCHCHC* → 2 CHC*", "times": "2", "rev-vdW-DF2": [0.29, 1.38, -0.5, 2.0, 3.8], "r²SCAN+rVV10": [0.21, 1.32, 0.2, 2.5, 4.2], "optB88-vdW": [0.34, 1.45, -1.2, 1.4, 3.3], "RPBE": [0.37, 1.49, -1.6, 1.1, 3.0], "bonds_at_the_saddle": "C–C 1.98 Å", "log10_prefactor": 14.2}, {"step": "N2H4(g) → N2H4*", "times": "4", "rev-vdW-DF2": [-1.29, 0.0, 5.2, 5.1, 5.1], "r²SCAN+rVV10": [-1.46, 0.0, 5.2, 5.1, 5.1], "optB88-vdW": [-1.28, 0.0, 5.2, 5.1, 5.1], "RPBE": [-0.39, 0.0, 4.5, 4.0, 3.7]}, {"step": "N2H4* → 2 NH2*", "times": "4", "rev-vdW-DF2": [-1.44, 0.54, 9.0, 9.8, 10.4], "r²SCAN+rVV10": [-1.59, 0.63, 8.0, 9.0, 9.7], "optB88-vdW": [-1.46, 0.48, 9.6, 10.3, 10.9], "RPBE": [-1.36, 0.51, 9.3, 10.1, 10.7], "bonds_at_the_saddle": "N–N 2.11 Å", "log10_prefactor": 14.5}, {"step": "CHC* → CH* + C*", "times": "4", "rev-vdW-DF2": [0.44, 1.3, -0.6, 1.7, 3.4], "r²SCAN+rVV10": [0.66, 1.51, -2.8, -0.1, 1.8], "optB88-vdW": [0.42, 1.31, -0.7, 1.6, 3.3], "RPBE": [0.5, 1.35, -1.1, 1.3, 3.1], "bonds_at_the_saddle": "C–C 1.96 Å", "log10_prefactor": 13.2}, {"step": "NH2* → NH* + H*", "times": "8", "rev-vdW-DF2": [-0.38, 0.74, 7.2, 8.2, 9.0], "r²SCAN+rVV10": [-0.31, 0.8, 6.5, 7.7, 8.5], "optB88-vdW": [-0.32, 0.82, 6.3, 7.5, 8.3], "RPBE": [-0.23, 0.87, 5.7, 7.0, 8.0], "bonds_at_the_saddle": "N–H 1.36 Å", "log10_prefactor": 14.7}, {"step": "CH* → C* + H*", "times": "4", "rev-vdW-DF2": [0.43, 1.3, 0.7, 3.0, 4.5], "r²SCAN+rVV10": [0.42, 1.27, 1.0, 3.2, 4.7], "optB88-vdW": [0.48, 1.36, 0.1, 2.5, 4.1], "RPBE": [0.58, 1.43, -0.7, 1.8, 3.5], "bonds_at_the_saddle": "C–H 1.73 Å", "log10_prefactor": 14.4}, {"step": "NH* → H* + N*", "times": "8", "rev-vdW-DF2": [0.29, 1.37, 0.8, 3.1, 4.7], "r²SCAN+rVV10": [0.36, 1.47, -0.3, 2.2, 3.9], "optB88-vdW": [0.32, 1.43, 0.2, 2.6, 4.3], "RPBE": [0.35, 1.4, 0.5, 2.8, 4.4], "bonds_at_the_saddle": "N–H 1.39 Å", "log10_prefactor": 15.1}, {"step": "C* + N* → CN*", "times": "8", "rev-vdW-DF2": [-0.42, 1.44, -1.7, 1.0, 2.8], "r²SCAN+rVV10": [-0.78, 1.46, -1.9, 0.7, 2.6], "optB88-vdW": [-0.45, 1.45, -1.8, 0.9, 2.7], "RPBE": [-0.55, 1.4, -1.2, 1.3, 3.1], "bonds_at_the_saddle": "C–N 1.88 Å", "log10_prefactor": 13.6}, {"step": "CN* + H* → HCN*", "times": "8", "rev-vdW-DF2": [-0.07, 1.0, 3.3, 5.2, 6.5], "r²SCAN+rVV10": [0.06, 1.1, 2.3, 4.3, 5.7], "optB88-vdW": [-0.07, 1.02, 3.1, 5.0, 6.3], "RPBE": [-0.09, 1.0, 3.3, 5.2, 6.5], "bonds_at_the_saddle": "C–H 1.66 Å", "log10_prefactor": 13.9}, {"step": "HCN* → HCN(g)", "times": "8", "rev-vdW-DF2": [1.7, 1.7, -0.9, 2.2, 4.3], "r²SCAN+rVV10": [1.92, 1.92, -3.2, 0.3, 2.7], "optB88-vdW": [1.55, 1.55, 0.7, 3.5, 5.4], "RPBE": [0.83, 0.83, 8.3, 9.8, 10.8], "log10_prefactor": 17.1}, {"step": "2 H* → H2*, with no saddle by assumption", "times": "6", "values": "as above"}, {"step": "H2* → H2(g)", "times": "6", "values": "as above"}]}]}, "competing_reactions": {"fastest_steps_of_each_reactant_and_ligand": {"Ni(CH2CHCH2)(Cp)*": [{"step": "Ni(CH2CHCH2)(Cp)* → Ni(cyclo[CCHCHCHCH])(CH2CHCH2)* + H*", "values": "as above"}, {"step": "Ni(CH2CHCH2)(Cp)* → Ni(CH2CHCH2)* + (Cp)*", "rev-vdW-DF2": [-1.5, 8.1, 8.8, 9.3], "r²SCAN+rVV10": [-1.48, 0.52, 7.5, 8.3, 8.9], "optB88-vdW": [-1.55, 0.48, 8.0, 8.7, 9.2], "RPBE": [-1.3, 0.77, 4.9, 6.1, 7.0], "bonds_at_the_saddle": "Ni–C 1.99 Å", "log10_prefactor": 12.9}, {"step": "Ni(CH2CHCH2)(Cp)* → Ni(CH2CHCH)(Cp)* + H*", "rev-vdW-DF2": [-1.61, 0.55, 7.8, 8.6, 9.2], "r²SCAN+rVV10": [-1.85, 0.51, 8.2, 8.9, 9.5], "optB88-vdW": [-1.55, 0.55, 7.8, 8.6, 9.2], "RPBE": [-1.2, 0.4, 9.4, 9.9, 10.3], "bonds_at_the_saddle": "C–H 1.50 Å", "log10_prefactor": 13.4}, {"step": "Ni(CH2CHCH2)(Cp)* → Ni(CH2CHCH2)Cp(g)", "rev-vdW-DF2": [1.08, 1.08, 5.5, 7.4, 8.8], "r²SCAN+rVV10": [1.18, 1.18, 4.4, 6.5, 8.0], "optB88-vdW": [1.03, 1.03, 6.1, 7.9, 9.1], "RPBE": [-0.55, 0.0, 13.0, 13.1, 13.1], "log10_prefactor": 16.9}], "N2H4*": [{"step": "N2H4* → 2 NH2*", "values": "as above"}, {"step": "N2H4* → NH2NH* + H*", "rev-vdW-DF2": [-0.51, 0.92, 6.0, 7.3, 8.2], "r²SCAN+rVV10": [-0.64, 1.0, 5.1, 6.6, 7.6], "optB88-vdW": [0.96, 5.5, 6.9, 7.9], "RPBE": [-0.36, 0.99, 5.2, 6.6, 7.7], "bonds_at_the_saddle": "N–H 1.57 Å", "log10_prefactor": 15.4}, {"step": "N2H4* → N2H4(g)", "rev-vdW-DF2": [1.29, 1.29, 4.2, 6.4, 7.9], "r²SCAN+rVV10": [1.46, 1.46, 2.3, 4.8, 6.6], "optB88-vdW": [1.28, 1.28, 4.3, 6.5, 8.0], "RPBE": [0.39, 0.39, 13.0, 13.1, 13.1], "log10_prefactor": 17.7}], "CH2CHCH2*": [{"step": "CH2CHCH2* → CH2CHCH* + H*", "values": "as above"}], "(Cp)*": [{"step": "(Cp)* → CHCHCHCHCH*", "rev-vdW-DF2": [0.52, 0.9, 3.6, 5.2, 6.3], "r²SCAN+rVV10": [0.49, 0.91, 3.6, 5.1, 6.3], "optB88-vdW": [0.61, 0.97, 2.9, 4.6, 5.8], "RPBE": [0.7, 1.02, 2.4, 4.2, 5.4], "bonds_at_the_saddle": "C–C 2.04 Å", "log10_prefactor": 13.2}, {"step": "(Cp)* → cyclo[CCHCHCHCH]* + H*", "rev-vdW-DF2": [0.67, 1.19, 2.2, 4.2, 5.6], "r²SCAN+rVV10": [0.68, 1.25, 1.6, 3.7, 5.1], "optB88-vdW": [0.72, 1.24, 1.6, 3.7, 5.2], "RPBE": [0.74, 1.28, 1.2, 3.4, 4.9], "bonds_at_the_saddle": "C–H 1.89 Å", "log10_prefactor": 14.7}]}, "the_precursor_alone": {"about": "One dose and purge of the precursor on the clean face at 400 °C, in rev-vdW-DF2's simulation.", "gases_given_off_less_taken_up_per_nm2": {"H2(g)": 6.8, "Ni(CH2CHCH2)Cp(g)": -2.2, "C2H2(g)": 0.0097}, "left_on_each_nm2": {"CCHCHC*": 2.3, "CCHCCHC*": 0.99, "CHCCHC*": 0.78}, "one_of_its_routes": "Ni(CH2CHCH2)Cp(g) → Ni(s) + 2 CCHCHC* + 3 H2(g)", "steps": [{"step": "Ni(CH2CHCH2)Cp(g) → Ni(CH2CHCH2)(Cp)*", "values": "as above"}, {"step": "Ni(CH2CHCH2)(Cp)* → Ni(cyclo[CCHCHCHCH])(CH2CHCH2)* + H*", "values": "as above"}, {"step": "Ni(cyclo[CCHCHCHCH])(CH2CHCH2)* → Ni(CH2CHCH2)* + cyclo[CCHCHCHCH]*", "values": "as above"}, {"step": "cyclo[CCHCHCHCH]* → CHCHCHCHC*", "values": "as above"}, {"step": "CHCHCHCHC* → CHCCHCHC* + H*", "values": "as above"}, {"step": "CHCCHCHC* → CCHCHC* + CH*", "values": "as above"}, {"step": "Ni(CH2CHCH2)* → Ni* + CH2CHCH2*", "values": "as above"}, {"step": "CH2CHCH2* → CH2CHCH* + H*", "values": "as above"}, {"step": "CH2CHCH* → CHCHCH* + H*", "values": "as above"}, {"step": "CHCHCH* → C2H2* + CH*", "values": "as above"}, {"step": "2 CH* → C2H2*", "values": "as above"}, {"step": "C2H2* → CHC* + H*", "times": "2", "values": "as above"}, {"step": "2 CHC* → CCHCHC*", "values": "as above"}, {"step": "2 H* → H2*, with no saddle by assumption", "times": "3", "values": "as above"}, {"step": "H2* → H2(g)", "times": "3", "values": "as above"}, {"step": "Ni* → Ni(s)", "values": "as above"}]}, "by_thermodynamics": {"about": "Each reactant's most favourable overall reaction by itself or with the film, whatever its rate, among the calculated solids and this network's gases, by rev-vdW-DF2's free energy at 300 °C.", "Ni(CH2CHCH2)Cp": {"reaction": "Ni(CH2CHCH2)Cp(g) → Ni(s) + 11/2 C(s) + 5/2 CH4(g)", "electronic energy, and free energy at 200, 300 and 400 °C with each gas at 1 bar, in eV": {"rev-vdW-DF2": [-4.39, -5.11, -5.25, -5.38], "r²SCAN+rVV10": [-4.53, -5.25, -5.39, -5.52], "optB88-vdW": [-4.5, -5.22, -5.36, -5.49], "RPBE": [-3.59, -4.31, -4.45, -4.57]}, "agreement": "The functionals agree on the sign at 300 °C, where they differ by up to 0.94 eV, or 18% of its mean size."}, "N2H4": {"reaction": "N2H4(g) → 2 H2(g) + N2(g)", "electronic energy, and free energy at 200, 300 and 400 °C with each gas at 1 bar, in eV": {"rev-vdW-DF2": [-0.21, -1.88, -2.13, -2.38], "r²SCAN+rVV10": [-0.06, -1.73, -1.98, -2.23], "optB88-vdW": [-0.34, -2.0, -2.25, -2.51], "RPBE": [-0.4, -2.07, -2.32, -2.57]}, "agreement": "The functionals agree on the sign at 300 °C, where they differ by up to 0.34 eV, or 16% of its mean size."}}, "decomposition_in_the_gas": {"method": "Single points in Gaussian bases in our DFT code, on PBE0-D3(BJ) structures, for the single steps that a search with the learned potential OrbMol-v2 found likeliest. Saddles have transition-state theory's rates, and bonds that break without one a ceiling, from rejoining at every collision. The rates are for 10 Pa of the vapour in 100 Pa of N2, and are forward ones alone, so less is lost where the products rejoin. Surfaces, chains and routes of several steps aren't counted, and can be far faster. Against 5 measured rates of silanes' and aluminium alkyls' eliminations at high pressure, the rates were off by a mean factor of 18.1 in ωB97M-V, 19.8 in PBE0-D3(BJ) and 86.0 in r²SCAN-D4. As free-energy barriers, in ωB97M-V, 8 differences between them of over 0.2 eV (0.68 on average) were 29% off, and 100% had the right sign. So ωB97M-V missed our pass mark (tenfold, with differences under 50% off and 85% right in sign). No transition metal's rate was checked, nor the slowing at low pressure. These rates aren't in the simulation.", "Ni(CH2CHCH2)Cp": {"fastest_at_400_°C": "Ni(CH2CHCH2)Cp → NiHCp + CH2CCH2", "doubts": ["Some of these results are doubtful; see the notes after them."], "log10 of a ceiling on the calculated channels' forward rate per second at 200, 300 and 400 °C": {"ωB97M-V": [-7.3, -2.6, 0.7], "PBE0-D3(BJ)": [-8.6, -3.6, -0.2], "r²SCAN-D4": [-12.4, -6.8, -2.9], "ωB97M(2)": [-23.1, -15.6, -10.4], "CCSD(T)": [-15.0, -8.9, -4.7]}, "notes_on_the_results": {"doubts": ["The fastest channel, Ni(CH2CHCH2)Cp → NiHCp + CH2CCH2, needs a change of spin, so its real rate may be lower by many powers of ten.", "ωB97M-V's energy of Ni(CH2CHCH2)Cp → NiHCp + CH2CCH2 is 70 kJ/mol below CCSD(T)'s 337 (both electronic), so the main value is unsure.", "The energy of Ni(CH2CHCH2)Cp → NiHCp + CH2CCH2 by ωB97M(2) lies 97 kJ/mol outside the other functionals' 267 to 313 (all electronic). Either side may be wrong."]}}, "N2H4": {"fastest_at_400_°C": "N2H4 → 2 NH2", "doubts": ["The total lacks N2H4 → NHNH + H2, which has no rate but may be faster."], "log10 of a ceiling on the calculated channels' forward rate per second at 200, 300 and 400 °C": {"ωB97M-V": [-16.7, -11.6, -8.0], "PBE0-D3(BJ)": [-16.1, -11.1, -7.6], "r²SCAN-D4": [-13.5, -9.0, -5.9], "ωB97M(2)": [-16.8, -11.7, -8.1], "CCSD(T)": [-15.6, -10.7, -7.3]}}}}, "simulated_growth": {"about": "Simulated every 25 °C. Growth is the metal's atoms a nm² in the last cycle, and counts from 0.15. It's unlimited, as in chemical vapour deposition, if it's over 30 or if a dose of the precursor by itself still deposits over a quarter as much after 200 to 1,900 s of it, on the shared steps, which lack any traps or routes that this cycle's add. That deposit may then still be changing, by tenfold or more. What one reactant deposits otherwise is named at about that share, and etching is a net loss of the metal. Such rates assume an endless supply of gas. Self-limited growth needn't be saturated, since the cycle may clear the residues that stop a reactant by itself. A window is where growth is self-limited, the metal's share of the deposit is within 9 at.% of the film's, the precursor doesn't go on depositing with its residues, and no foreign solid is named. One is named only if it's favoured at the end of every dose (in unlimited growth, of the precursor's), among the elements and the incomplete set of compounds, nearly all binary, that were calculated. The face also has to hold over one atom a nm² of each of its foreign elements, even if only in whole ligands, so a solid may be favoured within a window too. Of several, the one that gains most for each of its atoms is named, though another may be more stable. All four functionals put every checked deposition from a halide, a carbonyl or RuO4 too far uphill, by about half of its enthalpy's mean size, so a lack of growth, or etching, may be false even where they agree.", "doubt": "The precursor's carbon has no sink in the model's main runs, so any that stays shuts the face, and limits the growth by assumption. A lack of deposition by the precursor alone, or a window's upper end, is therefore no sign that it's stable. In the other limit, if its carbon can also become graphite with no barrier, which may be too easy, the precursor alone first goes on depositing at 300 °C in rev-vdW-DF2. Only bare C atoms and chains become graphite, so any other fragments can jam the face, and delay that by over 100 K. Near or below the simulated amounts of N*, DFT's layers rebuild the face or react, so their saturation is unsure, and a real face may go on reacting. Whether rev-vdW-DF2 has a window rests on which adsorbates are assumed to crowd each other.", "rev-vdW-DF2": {"°C": [100, 150, 200, 250, 300, 350, 400], "Ni in a cycle": [0, 0, 0, 0, 2.1, 2.2, 2.2], "Ni from the precursor alone, with no sink for its carbon": [0, 0, 0, 0, 0, 0, 0], "Ni from the precursor alone, if its residues can form solids, and its carbon graphite, with no barrier": [0, 0, 0, 0, 3.8, 17, 400], "C left in broken ligands by its first dose": [12, 14, 16, 17, 17, 17, 17], "at_250_°C_where_the_cycles_give_no_growth": {"left_on_each_nm2": {"N*": 8.8, "CCHCHC*": 3.1, "CHCCHC*": 1.3}, "most_limiting_step": "2 N* → N2*, in the dose and purge of N2H4. Its barrier on the bare face is 1.95 eV. Made ten times faster both ways, it raises the growth a few cycles later from 0.0015 to 0.0067, the most of 46 tried that pile up no residue. Over the last 20 of 200 more cycles the mean growth is 0.0042 with that haste, and 0.0014 without."}}, "r²SCAN+rVV10": {"°C": [100, 150, 200, 250, 300, 350, 400], "Ni in a cycle": [0, 0, 0, 0, 0.32, 2.2, 2.2], "Ni from the precursor alone, with no sink for its carbon": [0, 0, 0.013, 0, 0, 0, 0], "Ni from the precursor alone, if its residues can form solids, and its carbon graphite, with no barrier": [0, 0, 0.021, 2.8, 9.4, 28, 540], "C left in broken ligands by its first dose": [11, 12, 13, 17, 18, 18, 18], "at_275_°C_where_the_cycles_give_no_growth": {"left_on_each_nm2": {"N*": 8.8, "CCHCHC*": 3.4, "CHCCHC*": 0.89, "NH*": 0.2}, "most_limiting_step": "C* + N* → CN*, in the dose and purge of N2H4. Its barrier on the bare face is 1.46 eV. Made ten times faster both ways, it raises the growth a few cycles later from 0.012 to 0.36, the most of 46 tried that pile up no residue. Over the last 20 of 200 more cycles the mean growth is 0.36 with that haste, and 0.012 without."}}, "optB88-vdW": {"°C": [100, 150, 200, 250, 300, 350, 400], "Ni in a cycle": [0, 0, 0, 0, 2.1, 2.2, 2.2], "Ni from the precursor alone, with no sink for its carbon": [0, 0.0061, 0, 0, 0, 0, 0], "Ni from the precursor alone, if its residues can form solids, and its carbon graphite, with no barrier": [0, 0.0061, 0, 0, 2.7, 14, 260], "C left in broken ligands by its first dose": [12, 13, 16, 16, 17, 17, 17], "at_250_°C_where_the_cycles_give_no_growth": {"left_on_each_nm2": {"N*": 9.2, "CCHCHC*": 3.1, "CHCCHC*": 1.2}, "most_limiting_step": "Ni(CH2CHCH2)(Cp)* → Ni(CH2CHCH)(Cp)* + H*, in the dose and purge of Ni(CH2CHCH2)Cp. Its barrier on the bare face is 0.55 eV. Made ten times faster both ways, it raises the growth a few cycles later from 0.00079 to 0.0034, the most of 49 tried that pile up no residue. Over the last 20 of 200 more cycles the mean growth is 0.0039 with that haste, and 0.00076 without."}}, "RPBE": {"outcomes": {"50 to 650 °C": "no growth of Ni"}, "°C": [100, 150, 200, 250, 300, 350, 400], "Ni in a cycle": [0, 0, 0, 0, 0, 0, 0], "Ni from the precursor alone, with no sink for its carbon": [0, 0, 0, 0, 0, 0, 0], "Ni from the precursor alone, if its residues can form solids, and its carbon graphite, with no barrier": [0, 0, 0, 0, 0, 0, 0], "C left in broken ligands by its first dose": [0, 0, 0, 0, 0, 0, 0], "at_400_°C_where_the_cycles_give_no_growth": {"left_on_each_nm2": {"N*": 1.8}, "most_limiting_step": "Ni(CH2CHCH2)(Cp)* → Ni(cyclo[CCHCHCHCH])(CH2CHCH2)* + H*, in the dose and purge of Ni(CH2CHCH2)Cp. Its barrier on the bare face is 0.42 eV. Made ten times faster both ways, it raises the growth a few cycles later from 1e-05 to 7.1e-05, the most of 54 tried that pile up no residue. Over the last 20 of 200 more cycles the mean growth is 7.1e-05 with that haste, and 1e-05 without."}}, "rev-vdW-DF2, if every adsorbate crowds every other": {"50 to 350 °C": "no growth of Ni, with solid C favoured", "375 to 400 °C": "self-limited growth, with solid C favoured", "425 to 600 °C": "self-limited growth", "625 to 650 °C": "unlimited growth, with solid C favoured"}}, "one_simulated_cycle": {"about": "Cycle 3 of rev-vdW-DF2's simulation at 350 °C, on each nm². Only the largest amounts are given.", "doses": [{"dose": "Ni(CH2CHCH2)Cp", "gases_given_off_less_taken_up": {"H2(g)": 6.7, "Ni(CH2CHCH2)Cp(g)": -2.2, "N2(g)": 0.16, "HCN(g)": 0.056}, "left_after_its_purge": {"N*": 4.1, "CCHCHC*": 2.9, "CHCCHC*": 0.74, "CCHCCHC*": 0.57}}, {"dose": "N2H4", "gases_given_off_less_taken_up": {"H2(g)": 5200, "N2H4(g)": -2600, "N2(g)": 2600, "HCN(g)": 17, "NHNH(g)": 2.9, "NH3(g)": 0.065, "CpH(g)": 0.0051}, "left_after_its_purge": {"N*": 4.5}}]}, "simulated_window_up_to_400_°C": {"rev-vdW-DF2": "300 to 400 °C", "r²SCAN+rVV10": "350 to 400 °C", "optB88-vdW": "325 to 400 °C", "RPBE": "none", "agreement": "The functionals disagree on whether there is one.", "rev-vdW-DF2, if every adsorbate crowds every other": "none", "what the precursor's own deposition leaves of each window if its carbon can also become graphite with no barrier": {"rev-vdW-DF2": "none", "r²SCAN+rVV10": "none", "optB88-vdW": "none"}, "caveat": "Within rev-vdW-DF2's window, a long dose of the precursor by itself favours solid C. It might go on decomposing on that solid, which the model can't show, so a real window may end far lower.", "solids_within_a_cycle": "At 350 °C rev-vdW-DF2 favours solid C after Ni(CH2CHCH2)Cp, by 1.00 eV an atom; and Ni3N (which is unstable to its elements at 300 °C, and so stands for an impure film) after N2H4, by 0.10 eV an atom. The model keeps such atoms on top, for another dose to remove, so a real film may be less pure, or that solid.", "self-limited growth, without the window's other conditions": {"rev-vdW-DF2": "275 to 400 °C", "r²SCAN+rVV10": "300 to 400 °C", "optB88-vdW": "275 to 400 °C", "RPBE": "none"}}}